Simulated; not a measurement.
{"formula": "Sc0.233Y0.767Si", "space_group": "Cmcm", "property": "random alloy", "of": {"alloy": "Sc1-xYxSi", "x": 0.767}, "method": {"name": "r²SCAN on a special quasirandom cell of 60 atoms, at 0 K and without the entropy of mixing", "program": "The DFT code, and icet 4.0 for the arrangement", "known_error": "We have no test on such alloys, and in our tests on eight alloys of two metals, the mixing energy missed the measured or fitted one by 17 meV per atom on average, and by 48 in Cu–Au."}, "notes": ["Neither end member was found to have moments, and the cell was calculated without spin.", "The formation energy is relative to hcp Y (ferromagnetic in r²SCAN, unlike the real metal; the moments lower that metal by about 40 meV per Y atom), hcp Sc (ferromagnetic in r²SCAN, unlike the real metal; the moments lower that metal by about 40 meV per Sc atom) and diamond Si."], "values": {"mixing_energy_meV_per_atom": 20.1, "interaction_parameter_eV_per_shared_site": 0.224, "formation_energy_eV_per_atom": -0.873, "density_g_per_cm3": 4.24, "volume_Å3_per_atom": 20.91, "volume_above_vegards_law_percent": 0.3}, "structure": {"cell": {"a": 4.222, "b": 10.423, "c": 3.801}, "sites": [[{"Sc": 0.233, "Y": 0.767}, "4c", 0, 0.1402, 0.25], ["Si", "4c", 0, 0.4233, 0.25]], "relaxed_in": "r²SCAN", "starting_structure": "one between the relaxed ScSi and YSi, both begun in the structure of ScSi, which is a calculated one from the Materials Project"}, "ground_state": {"method": "r²SCAN", "program": "dft", "energy_above_hull_meV_per_atom": 20}, "notes_on_the_results": {"notes": ["The mixing energy takes the end members on the cell's own k-points, and would be 20.3 meV per atom with them on their usual meshes. In our tests on small cells of metals, the k-points left errors of up to 4 meV per atom in the mixing energy.", "The structure is the supercell's average, in ScSi's symmetry, and the atoms lie up to 0.12 Å from its sites. A learned potential took the relaxation's first steps, and DFT finished it."]}, "run_times": {"this_property": ["r²SCAN single point, 12 runs: from 4 s (4 atoms, 144 k-points, spin-polarised) to 20 s (8 atoms, 270 k-points, spin-polarised, light settings) on 4 vCPUs, summing to 99 s.", "r²SCAN relaxation, 2 runs (4 atoms): 7 s (480 k-points, 6 steps) and 33 s (2,880 k-points, 5 steps) on 4 vCPUs (Intel Xeon).", "r²SCAN single point with band energies (4 atoms, 560 k-points, bands at 491 k-points): 6 s on 4 vCPUs (AMD EPYC 9R45).", "The learned potential PET-MAD, first guess at the structure, which DFT may not use (4 atoms): 7 s on 4 vCPUs (AMD EPYC).", "r²SCAN single point, 11 runs: from 4 s (4 atoms, 120 k-points, spin-polarised) to 25 s (4 atoms, 1,200 k-points) on 4 vCPUs (Intel Xeon), summing to 1.8 min.", "r²SCAN single point, 4 runs: from 7 s (8 atoms, 256 k-points, spin-polarised, light settings) to 1.7 min (60 atoms, 80 k-points) on 16 vCPUs (Intel Xeon), summing to 2.2 min.", "r²SCAN relaxation (4 atoms, 448 k-points, 6 steps): 10 s on 4 vCPUs (Intel Xeon).", "r²SCAN relaxation, 2 runs (5 steps): 15 s (4 atoms, 2,496 k-points) and 2.4 min (60 atoms, 36 k-points) on 16 vCPUs (Intel Xeon).", "r²SCAN single point with band energies (4 atoms, 480 k-points, bands at 401 k-points): 11 s on 4 vCPUs (Intel Xeon).", "The learned potential PET-MAD, relaxations of the shaken end members, with the choice of their supercell (60 atoms): 20 s on 4 vCPUs (AMD EPYC).", "icet and the learned potential PET-MAD, search for a special quasirandom structure, and its relaxation to start DFT from (60 atoms): 24 s on 4 vCPUs (AMD EPYC).", "Together these used 99 vCPU-minutes.", "Its runs, timed or not, include those on its pure end members."]}}